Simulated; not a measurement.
{"formula": "Tl3Cu2O4", "space_group": "C2/c", "property": "relaxed structure and formation energy", "method": {"name": "r²SCAN", "program": "our DFT code", "known_error": "On oxides and halides in our tests, it missed measured formation enthalpies by 0.07 eV per atom and volumes by 1% on average. Its competing phases and elements may have used any of our builds. Put on one zero, their energies agreed within 0.13 meV per atom in nine of ten, but about one magnetic run in fifty ended in another state."}, "notes": ["A learned potential took the relaxation's first steps, and DFT finished it. No distortion of lower symmetry was looked for, except any that an order of spins or orbitals brings, so the crystal may be unstable against one.", "The values with spin–orbit coupling rest on a further run, with no atom moved and the spins started along c. All the others leave it out. In our tests on six compounds, our DFT code and VASP differed by 0.01 eV per atom on average in the coupling's effect on the formation energy.", "The hull is built from a list of measured and predicted phases of these elements, in the same method. Most of those were relaxed by a learned potential and then loosely by DFT, which in a few left the potential's cell as it was.", "In our tests the cohesive energies of 22 transition metals missed by 0.4 eV per atom on average, and a compound carries its elements' errors in proportion.", "Without spin–orbit coupling, which lowers free atoms of Tl, Pb, Bi and Po, the cohesive energy is too high.", "A label such as Tl1 counts that element's sites, in the structure's order.", "The formation energy is relative to hcp Tl, fcc Cu and O₂ molecules.", "Our list of phases has no other structure of this formula, so none was compared.", "r²SCAN binds monovalent Cu in oxides too weakly against divalent Cu and the metal, by about 0.1 eV for each Cu atom in our test against measurement. So it makes Cu₂O unstable against CuO and Cu, though the real one is stable.", "Its gap is called direct or indirect in the zone of the magnetic cell, which is twice as large as the crystal's primitive cell and folds its bands.", "r²SCAN can choose the wrong magnetic order, or give one to a crystal that really has none."], "caution": "Some of these results are doubtful; see the notes after them.", "structure": {"cell": {"a": 16.852, "b": 7.158, "c": 5.48, "beta": 108.99}, "sites": [["Tl", "4e", 0, 0.1736, 0.25], ["Tl", "8f", 0.1347, 0.3369, 0.9027], ["Cu", "8f", 0.1881, 0.1086, 0.4629], ["O", "8f", 0.1236, 0.0255, 0.6678], ["O", "8f", 0.2489, 0.276, 0.7205]], "relaxed_in": "r²SCAN", "before_relaxation": {"source": "a calculated one from the Alexandria database", "space_group": "C2/c", "cell": {"a": 17.036, "b": 7.333, "c": 5.56, "beta": 108.45}, "sites": [["Tl", "4e", 0, 0.1726, 0.25], ["Tl", "8f", 0.1348, 0.3337, 0.8994], ["Cu", "8f", 0.188, 0.1079, 0.4592], ["O", "8f", 0.1244, 0.0201, 0.6628], ["O", "8f", 0.2494, 0.2687, 0.7194]]}}, "values": {"formation_energy_eV_per_atom": -0.7, "energy_above_hull_meV_per_atom": 36, "cohesive_energy_eV_per_atom": 3.52, "band_gap_eV": 0.23, "gap_is_direct": false, "least_direct_gap_eV": 0.41, "density_g_per_cm3": 8.55, "volume_Å3_per_atom": 17.36, "magnetic_order": "antiferromagnetic", "kind_of_order_is_decided_in_this_method": true, "net_moment_μB_per_formula_unit": 0.0, "formation_energy_with_spin_orbit_eV_per_atom": -0.657, "band_gap_with_spin_orbit_eV": 0.21, "dimensions_of_bonding": 3, "is_polar": false, "nearest_neighbours_Å": {"Cu–O": 1.88, "Tl–O": 2.48}, "neighbours": {"Tl1": "4 O (2 at 2.68 and 2 at 2.76 Å) and 2 Cu at 3.04 Å [TlO₄, all to one side, with angles of 61, 94, 116 and 135°]", "Tl2": "4 O (2 at 2.48, 1 at 2.55 and 1 at 3.01 Å) [TlO₄, all to one side, with angles of 58 to 103°; 1 more O at 3.50 Å]", "Cu": "4 O (2 at 1.88 and 2 at 1.89 Å), 1 Cu at 2.84 Å and 1 Tl at 3.04 Å [CuO₄ square, angles 82 to 94°]", "O1": "2 Cu at 1.89 Å (113° apart) and 4 Tl at 2.55 to 3.01 Å", "O2": "2 Cu at 1.88 Å (98° apart) and 2 Tl at 2.48 Å"}, "shortest_distances_of_other_pairs_Å": {"Tl–Tl": 3.6}, "lowest_mixture_of_other_formulas": [{"formula": "CuO", "space_group": "C2/c", "share_of_atoms": 0.444, "formation_energy_eV_per_atom": -0.771, "structure_is_from": "the Materials Project"}, {"formula": "Tl4O3", "space_group": "P2_1/m", "share_of_atoms": 0.389, "formation_energy_eV_per_atom": -0.727, "structure_is_from": "the Materials Project"}, {"formula": "Tl2O", "space_group": "R-3m", "share_of_atoms": 0.167, "formation_energy_eV_per_atom": -0.664, "structure_is_from": "the Materials Project"}], "energy_above_that_mixture_meV_per_atom": 36}, "notes_on_the_results": {"notes": ["Through its 4 O, Tl1 shares edges with 4 Tl and 2 Cu, and corners with 4 Tl (Tl–O–Tl 78 to 90°) and 4 Cu. Through its 4 O, Tl2 shares edges with 2 Tl and 3 Cu, and corners with 4 Tl (Tl–O–Tl 78 to 172°) and 2 Cu. Through its 4 O, Cu shares edges with 4 Tl and 1 Cu, and corners with 4 Tl and 2 Cu (Cu–O–Cu 113°).", "The relaxed crystal is itself among the listed phases, one from Alexandria.", "In its magnetic order, a distortion shifts atoms by up to 0.05 Å, which is averaged out in the structure that is given. Before that averaging, half of Cu has 4 O at 1.84 to 1.87 Å and half has 4 O (1 at 1.91 and 3 at 1.92 Å).", "Spin–orbit coupling changes the gap by at most a third, and on average narrows the direct gaps by under a third of the least one, so the bands are taken not to be inverted by it. Its band edges weren't searched for again with spin–orbit coupling, so its gap with that may be too wide.", "Without a U, the gap in r²SCAN of a compound with moments on an open d shell can be several times too narrow."]}, "run_times": {"relaxation_and_ground_state": ["The learned potential PET-MAD, first guess at the structure, which DFT may not use (18 atoms): 19 s on 4 vCPUs (AMD EPYC).", "Our DFT code, r²SCAN single point (18 atoms, 32 k-points, spin-polarised): 28 s on 4 vCPUs (Intel Xeon).", "Our DFT code, r²SCAN single point, 19 runs: from 9 s (18 atoms, 147 k-points, light settings) to 3.8 min (36 atoms, 180 k-points, spin-polarised) on 16 vCPUs, summing to 19 min.", "Our DFT code, r²SCAN relaxation, 2 runs (spin-polarised): 59 s (18 atoms, 135 k-points, 6 steps) and 3.1 min (36 atoms, 72 k-points, 10 steps) on 16 vCPUs.", "Our DFT code, r²SCAN single point with band energies, 3 runs (36 atoms, spin-polarised): from 63 s (30 k-points, bands at 13 k-points) to 5.8 min (180 k-points, bands at 87 k-points) on 16 vCPUs (Intel Xeon), summing to 9.6 min.", "Our DFT code, r²SCAN+SOC single point with band energies (36 atoms, 30 k-points, bands at 13 k-points): 3.8 min on 16 vCPUs (Intel Xeon).", "Together these used 9.7 vCPU-hours."]}}